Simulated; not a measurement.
{"title": "Ta dissolved in ZrSi₂", "series": ["Guests in ZrSi₂, between the sites", "Guests in ZrSi₂, on the Si site", "Guests in ZrSi₂, on the Zr site", "Ta in silicides, between the sites", "Ta in silicides, on a metal's site", "Ta in silicides, on a non-metal's site"], "method": "Plane-wave PAW DFT in our DFT code, in a neutral periodic cell of the ideal crystal, of fixed size, at 0 K, with no zero-point energy or spin–orbit coupling. The learned potential PET-MAD-S 1.6 proposed starting structures, and gives none of the values. r²SCAN relaxed them with quicker settings: a 2×2×2 k-mesh, a smearing of 0.2 eV, coarser grids, larger cores for a host's late metals, and plane waves that fade out around 390 eV. r²SCAN's energies are single points at those structures, on a 5×5×5 mesh (interpolated from a coarser one) with that cutoff at 390 eV and a search for lower electronic and magnetic states, and are extrapolated from a smearing of 0.1 eV to none. PBEsol, RPBE and optB86b-vdW gave single points on the coarse mesh, with spin only where r²SCAN has moments and with those structures stretched to each one's own lattice, and take r²SCAN's correction for the mesh. Tantalum has 13 valence electrons.", "definitions": "A solution energy is that of putting one guest atom in the crystal, and is positive where that costs energy. The guest comes from body-centred cubic Ta. A removed host atom goes to a reservoir at either of two limits. Each is where the host meets that pure element (hexagonal close-packed Zr; diamond-cubic Si) or, if that comes first, where the other element's vacancies cost nothing. Each method has its own limits, which are named as in r²SCAN. These are outer bounds, which ignore antisites, the host's other compounds and any that the guest would form. A relaxation volume is by how much the defect would swell the crystal at a fixed shape (which the bulk modulus also assumes), from the cell's pressure. The strain energy is roughly what that swelling would take off the solution energy, and hasn't been taken off. A route's highest saddle includes the making of any vacancy, and so is its activation energy in equilibrium, along its easiest direction. Routes and sites that aren't listed aren't compared, and may be lower.", "known_errors": "These solution energies haven't been checked against measurements. Interstitials' barriers in compounds haven't been checked against measurements. In compounds, activation energies were on average 51% off the measured ones, and 9 of 10 were too high. That misses our mark for the values. In tests, a final mesh 1.6 times as dense moved 9 solution energies by 0.03 eV on average (0.9% of their size, and 0.06 eV at most). Cells of twice the size moved 15 solution energies by 0.05 eV on average (1.4% of their size, and 0.19 eV at most). VASP in our DFT code's place moved 9 solution energies by 0.01 eV on average (0.3% of their size, and 0.03 eV at most).", "host": {"name": "ZrSi₂", "structure": "ZrSi₂ type (C49)", "space_group": "Cmcm (63)", "r²SCAN lattice constants, Å": [3.688, 14.868, 3.666], "r²SCAN bulk modulus, GPa": 133, "supercell": "120 sites, at least 13.93 Å from their images", "formation energy, eV per atom": {"r²SCAN": -0.66, "PBEsol": -0.76, "RPBE": -0.63, "optB86b-vdW": -0.67}, "r²SCAN mean Bader charges, e": {"Zr": 1.44, "Si": -0.72}, "r²SCAN chemical potentials, in eV from the pure elements'": {"Zr-rich (where Si vacancies cost nothing)": {"Zr": -0.4, "Si": -0.79}, "Si-rich": {"Zr": -1.99, "Si": 0.0}}}, "sites": {"on the Zr site": {"solution energy, eV": {"against pure Zr": {"r²SCAN": 1.38, "PBEsol": 1.28, "RPBE": 1.27, "optB86b-vdW": 1.35}, "Zr-rich (where Si vacancies cost nothing)": {"r²SCAN": 0.98, "PBEsol": 1.28, "RPBE": 1.05, "optB86b-vdW": 1.35}, "Si-rich": {"r²SCAN": -0.61, "PBEsol": -1.0, "RPBE": -0.61, "optB86b-vdW": -0.66}}, "agreement": "r²SCAN, PBEsol, RPBE and optB86b-vdW put its value against pure Zr from 1.27 to 1.38 eV, a spread of 8% of r²SCAN's value.", "in r²SCAN": {"guest's nearest atoms' distances, Å": {"Si": [2.68, 2.68, 2.69, 2.69, 2.75, 2.75, 2.75, 2.75, 3.0, 3.0]}, "guest's Bader charge, e": 1.07, "guest's Bader volume, Å³": 15.1, "guest's moment, μB": 0.0, "relaxation volume, Å³": -6.3, "those distances in the perfect crystal, Å": {"Si": [2.72, 2.72, 2.72, 2.72, 2.82, 2.82, 2.82, 2.82, 2.98, 2.98]}, "guest's distance from the site, Å": 0.06, "largest move of a host atom, Å": 0.06, "strain energy of the fixed cell, eV": 0.01, "atoms around the guest (x y z from it, Å)": "Si -1.81 0.82 -1.81; Si 1.81 0.82 -1.81; Si -1.81 0.82 1.81; Si 1.81 0.82 1.81; Si 0.00 -2.06 -1.81; Si 0.00 -2.06 1.81; Si -1.83 -2.05 0.00; Si 1.83 -2.05 0.00; Si -1.82 2.38 0.00; Si 1.82 2.38 0.00"}}, "on the Si site": {"solution energy, eV": {"against pure Si": {"r²SCAN": 1.6, "PBEsol": 1.87, "RPBE": 1.61, "optB86b-vdW": 1.71}, "Zr-rich (where Si vacancies cost nothing)": {"r²SCAN": 0.81, "PBEsol": 0.73, "RPBE": 0.78, "optB86b-vdW": 0.71}, "Si-rich": {"r²SCAN": 1.6, "PBEsol": 1.87, "RPBE": 1.61, "optB86b-vdW": 1.71}}, "agreement": "r²SCAN, PBEsol, RPBE and optB86b-vdW put its value against pure Si from 1.60 to 1.87 eV, a spread of 17% of r²SCAN's value.", "in r²SCAN": {"guest's nearest atoms' distances, Å": {"Si": [2.68, 2.68, 2.79, 2.79, 2.8, 2.8], "Zr": [2.78, 2.78, 2.78, 2.78]}, "guest's Bader charge, e": 0.38, "guest's Bader volume, Å³": 16.9, "guest's moment, μB": 0.0, "relaxation volume, Å³": 8.7, "those distances in the perfect crystal, Å": {"Si": [2.39, 2.39], "Zr": [2.72, 2.72, 2.72, 2.72, 2.98, 2.98]}, "guest's distance from the site, Å": 0.81, "largest move of a host atom, Å": 0.31, "strain energy of the fixed cell, eV": 0.02, "atoms around the guest (x y z from it, Å)": "Si 0.00 2.06 -1.71; Si 0.00 2.06 1.71; Zr -1.96 0.03 1.97; Zr 1.96 0.03 1.97; Zr -1.96 0.03 -1.97; Zr 1.96 0.03 -1.97; Si 0.00 -2.07 1.87; Si 0.00 -2.07 -1.87; Si -1.87 -2.08 0.00; Si 1.87 -2.08 0.00", "each Wyckoff site's energy over the lowest, with the quicker settings, eV": [["4c", 0.0], ["4c", 1.12]]}}, "added, as an interstitial": {"solution energy, eV": {"r²SCAN": 2.61, "PBEsol": 2.96, "RPBE": 2.66, "optB86b-vdW": 2.79}, "agreement": "r²SCAN, PBEsol, RPBE and optB86b-vdW put it from 2.61 to 2.96 eV, a spread of 13% of r²SCAN's value.", "in r²SCAN": {"form": "The guest lies off the sites, 2.0 Å from the nearest.", "guest's nearest atoms' distances, Å": {"Si": [2.38, 2.38, 2.39, 2.39, 2.41], "Zr": [2.87, 2.97, 2.97, 2.97, 2.97]}, "guest's Bader charge, e": 0.16, "guest's Bader volume, Å³": 15.2, "guest's moment, μB": 0.0, "relaxation volume, Å³": 29.4, "atoms around the guest (x y z from it, Å)": "Si 0.00 0.87 -2.22; Si 0.00 0.87 2.22; Si -2.23 0.86 0.00; Si 2.23 0.86 0.00; Si 0.00 -2.41 0.00; Zr 0.00 2.87 0.00; Zr -1.87 -1.34 -1.88; Zr -1.87 -1.34 1.88; Zr 1.87 -1.34 -1.88; Zr 1.87 -1.34 1.88", "strain energy of the fixed cell, eV": 0.18}}}, "compared": {"Zr-rich (where Si vacancies cost nothing)": {"lowest of these sites": {"r²SCAN": "Si site", "PBEsol": "Si site", "RPBE": "Si site", "optB86b-vdW": "Si site"}, "each route's highest saddle over the guest on its lowest site, eV": {"as an interstitial": {"r²SCAN": 3.91, "PBEsol": 4.06, "RPBE": 3.82, "optB86b-vdW": 4.09}, "by Zr vacancies": {"r²SCAN": 8.29, "PBEsol": 9.39, "RPBE": 8.03, "optB86b-vdW": 9.08}}, "lowest of these routes": {"r²SCAN": "as an interstitial", "PBEsol": "as an interstitial", "RPBE": "as an interstitial", "optB86b-vdW": "as an interstitial"}}, "Si-rich": {"lowest of these sites": {"r²SCAN": "Zr site", "PBEsol": "Zr site", "RPBE": "Zr site", "optB86b-vdW": "Zr site"}, "each route's highest saddle over the guest on its lowest site, eV": {"as an interstitial": {"r²SCAN": 5.33, "PBEsol": 5.79, "RPBE": 5.22, "optB86b-vdW": 5.46}, "by Zr vacancies": {"r²SCAN": 6.54, "PBEsol": 6.56, "RPBE": 6.11, "optB86b-vdW": 6.43}}, "lowest of these routes": {"r²SCAN": "as an interstitial", "PBEsol": "as an interstitial", "RPBE": "as an interstitial", "optB86b-vdW": "as an interstitial"}}}, "run_times": ["r²SCAN relaxation of the perfect supercell, in our DFT code (120 atoms): 83 s on 16 vCPUs (AMD EPYC).", "r²SCAN single points at the full cutoff, on the fine mesh with a search for lower electronic states, and on the coarse mesh, in our DFT code, 8 runs (120 to 121 atoms): 26 to 37 s each on one H100.", "single points in PBEsol, RPBE, optB86b-vdW, in our DFT code, 4 runs (120 to 121 atoms): 9 to 29 s each on one H100.", "relaxations of a reference crystal or molecule in each functional, in our DFT code, 8 runs (1 to 8 atoms): 5 to 55 s each on 8 vCPUs (AMD EPYC).", "a search for single sites' forms with the learned potential PET-MAD-S 1.6, which only proposes structures, 2 runs (120 atoms): 235 to 247 s each on 4 vCPUs (AMD EPYC).", "r²SCAN relaxations of one site, in our DFT code, 2 runs (120 atoms): 157 to 586 s each on 8 vCPUs (AMD EPYC).", "a search for forms and paths with the learned potential PET-MAD-S 1.6, which only proposes structures, 2 runs (121 atoms): 1,152 to 2,187 s each on 8 vCPUs (AMD EPYC, Intel Xeon).", "a stretch of the search for the lowest path, which is many r²SCAN relaxations and elastic bands, in our DFT code (121 atoms): 582 s on one H100."]}